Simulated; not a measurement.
{"material": "amorphous SiO₂/largely crystalline HfO₂ with an oxide layer of 75% La and 25% Tl", "family": "dipole layers between amorphous silica and largely crystalline hafnia", "design": {"dopant": "Tl", "codopant": "La", "share": 75}, "added_cations_1e14_per_cm2": {"La": 5.44, "Tl": 1.81}, "method": "Learned potentials made this structure. NEP89 quenched the two films, and PET-MAD relaxed them, and then, with every mass set to 25 u, melted the middle of the stack at 5000 K, held it at 3200 K for 4.5 ps, cooled it to 1400 K in 9 ps and then to 100 K, and relaxed it. r²SCAN at 500 eV (PAW, Γ point, dipole correction) then relaxed it for up to 12 steps, towards 0.12 eV/Å. Atoms tagged 0 stayed where the potentials put them, and those tagged 2 moved as one body. The undoped stacks' and crystalline oxides' values were calculated beforehand in the DFT code, with the same PAW files. A threshold shift is the vacuum step of a blank, which is the same stack with a layer of HfO₂, less this stack's.", "check_against_measurements": "This method missed its check: for six elements, differences between mean shifts were 0.32 V off, where 0.25 was allowed and predicting no change gives 0.44. That supports a large change's direction, and not its size. The other quantities are unchecked. No measured shift was compared for Tl.", "limits": "There is no silicon channel, gate metal or fixed charge, and the layer was put at the interface by hand. The potentials have no explicit long-range electrostatics. PET-MAD's energies favour large dipoles more than r²SCAN's do, so it probably exaggerates differences between layers. The slab's free faces can set its gap. The melt's height is fixed by an assumed volume for each oxide, which the added thickness mostly repeats.", "note": "This is one small glass. Its step scatters from glass to glass by 0.6 to 1.2 V, depending on the layer, so only the mean of many is a prediction. A state's shares are as the DFT code divides it among the atoms, and another division would give other shares.", "zero_of_the_shifts": "The blank only adds HfO₂ to HfO₂, which should shift nothing, yet its vacuum step lies 0.26 ± 0.05 V from that of the stack with no layer, for an unknown cause. So the zero of these shifts is unsure by about that much, and those from the blank were mostly more negative than the measured ones.", "threshold_shift_of_all_cells_V": {"mean": -0.825, "standard_error": 0.069, "cells": 127, "mean_from_the_stack_with_no_layer": -0.556}, "r2SCAN": {"vacuum_step_hafnia_less_silica_eV": -1.905, "slab_gap_eV": 3.865, "highest_filled_state_shares": {"O": 0.63, "Si": 0.02, "Hf": 0.01, "Tl": 0.32, "La": 0.02}, "lowest_empty_state_shares": {"O": 0.4, "Si": 0.0, "Hf": 0.6, "Tl": 0.0, "La": 0.0}, "threshold_shift_V": -0.019, "largest_force_left_eV_per_angstrom": 0.359, "dopants": {"La": {"effective_coordination_number": 4.85, "oxygen_bond_angstrom": 2.395, "share_of_its_oxygens_on_Si": 0.71, "share_of_its_oxygens_on_Hf": 0.39}, "Tl": {"effective_coordination_number": 5.44, "oxygen_bond_angstrom": 2.81, "share_of_its_oxygens_on_Si": 0.67, "share_of_its_oxygens_on_Hf": 0.42}}, "Si_O_Si_bridges": 40, "oxygens_on_one_Si": 16, "O_O_bonds": 0}, "structure_from_the_learned_potentials": {"cell_angstrom": [10.5, 10.5, 29.0], "elements": "O O O O O Si O Si O O O O Si O Si O Si O Si O O O O Si O Si Si Si O Si O O O Si O Si Si O Si Si O O Si O O Si O Si O O O O O O O Si Si O O O O Si O O O O O O Si O O Si O O O O Hf O Hf Hf Hf Hf O O O O O O O Hf O O O O O O Hf O Hf Hf O O O O O O Hf O O O O Hf O Hf O O O Hf O Hf O O O O Hf O O O O O Hf Hf Hf O O Hf Hf O O Hf O Hf Hf Hf Tl O La La O O O O La O La O La La O Tl O O", "tags": "111010001010100110011111111010010001111111010010001100111010000001000010112111222221212221211121221211112122112121212222221122122212111112112112111111111111111111", "positions_angstrom": [[2.718, 3.114, 11.43], [2.501, 7.838, 9.78], [5.346, 8.069, 12.096], [7.817, 4.798, 7.804], [1.317, 5.105, 10.814], [1.522, 1.25, 6.053], [5.402, 3.393, 7.547], [4.64, 0.647, 6.184], [5.84, 0.129, 12.26], [2.52, 8.545, 5.233], [3.958, 4.629, 9.622], [1.077, 5.396, 6.534], [4.439, 0.345, 9.254], [9.558, 6.74, 7.765], [8.636, 4.002, 6.647], [9.427, 1.367, 9.455], [1.172, 0.333, 12.736], [3.071, 0.876, 5.939], [10.462, 2.067, 8.406], [0.942, 1.496, 13.812], [0.501, 5.524, 18.255], [7.726, 6.786, 9.704], [4.414, 1.543, 10.36], [0.133, 4.048, 10.395], [10.008, 3.031, 11.499], [9.492, 1.499, 11.115], [3.572, 1.763, 11.777], [1.106, 8.886, 5.95], [7.695, 6.805, 12.306], [4.436, 5.568, 5.552], [0.708, 10.421, 5.49], [0.84, 3.087, 9.328], [4.964, 9.688, 5.55], [10.241, 6.297, 6.345], [1.336, 2.779, 5.447], [5.997, 9.322, 11.302], [2.895, 4.615, 10.946], [7.591, 9.051, 11.008], [7.196, 3.67, 13.758], [7.11, 0.769, 13.075], [1.287, 9.349, 13.377], [9.451, 4.932, 9.787], [2.011, 4.146, 6.08], [8.11, 1.301, 11.891], [1.316, 8.785, 7.577], [4.153, 4.334, 8.031], [6.746, 4.204, 12.328], [5.995, 3.208, 6.022], [0.04, 7.7, 5.567], [4.352, 5.691, 7.172], [0.011, 0.355, 11.591], [7.581, 10.098, 14.067], [7.597, 3.036, 5.917], [9.241, 5.176, 5.678], [2.947, 10.292, 9.002], [9.889, 6.71, 15.504], [8.383, 7.622, 11.098], [9.753, 3.099, 7.388], [9.957, 7.667, 11.044], [5.626, 4.54, 5.158], [3.855, 8.33, 7.472], [4.02, 8.399, 5.842], [4.667, 7.1, 5.106], [5.421, 1.825, 5.418], [1.115, 1.322, 7.598], [5.33, 9.635, 9.868], [2.792, 3.655, 7.433], [5.012, 0.698, 7.768], [2.661, 8.774, 8.494], [3.067, 4.83, 5.038], [4.11, 2.049, 13.255], [8.626, 5.834, 8.733], [10.452, 7.592, 16.816], [2.477, 1.644, 16.258], [2.332, 2.024, 23.961], [2.346, 5.172, 20.316], [4.02, 9.566, 19.825], [4.195, 0.287, 18.233], [7.582, 8.421, 23.534], [2.33, 5.835, 22.439], [0.581, 8.422, 23.537], [0.582, 3.171, 23.536], [7.582, 6.948, 22.146], [9.332, 0.29, 20.286], [0.581, 9.673, 21.952], [7.669, 7.991, 18.15], [0.582, 1.7, 22.146], [5.832, 7.276, 23.96], [0.582, 4.423, 21.954], [5.898, 6.874, 18.106], [9.329, 9.715, 23.907], [8.958, 5.62, 16.343], [2.352, 0.426, 20.285], [7.616, 0.385, 18.328], [9.33, 2.024, 23.96], [9.464, 2.626, 16.758], [4.082, 8.421, 23.537], [7.58, 1.699, 22.146], [5.831, 1.689, 18.601], [5.831, 5.835, 22.438], [3.797, 2.832, 18.656], [7.676, 2.846, 18.428], [5.894, 5.638, 20.299], [4.213, 5.701, 18.212], [2.331, 7.275, 23.962], [7.381, 5.335, 18.13], [5.83, 0.586, 22.436], [9.331, 7.274, 23.962], [5.872, 0.287, 20.29], [5.995, 2.546, 16.749], [4.079, 4.421, 21.955], [0.693, 9.528, 19.808], [7.581, 9.672, 21.95], [4.204, 4.458, 19.802], [4.079, 9.671, 21.953], [9.624, 8.299, 19.605], [2.329, 9.716, 23.91], [2.33, 0.586, 22.437], [0.582, 6.949, 22.147], [9.331, 0.586, 22.435], [5.831, 2.025, 23.961], [5.83, 4.467, 23.912], [6.7, 2.094, 13.91], [5.486, 7.427, 16.297], [7.581, 3.171, 23.537], [4.081, 1.699, 22.147], [0.922, 2.735, 18.777], [4.081, 6.948, 22.15], [7.579, 4.422, 21.953], [2.328, 4.466, 23.913], [7.541, 4.228, 19.914], [9.331, 5.835, 22.437], [7.615, 9.457, 19.67], [8.963, 7.696, 14.66], [5.83, 3.094, 20.071], [2.382, 1.439, 18.186], [9.442, 1.703, 18.67], [9.331, 4.464, 23.91], [0.537, 0.26, 18.232], [7.78, 3.814, 16.523], [5.832, 9.717, 23.91], [0.502, 4.358, 19.855], [9.26, 6.715, 18.314], [4.081, 3.17, 23.538], [9.801, 10.06, 15.468], [9.236, 5.64, 20.193], [2.239, 6.352, 16.941], [4.291, 3.126, 15.304], [9.344, 3.101, 20.153], [2.575, 0.483, 11.884], [0.652, 5.995, 14.823], [3.534, 5.695, 11.928], [5.823, 5.866, 11.216], [5.581, 8.354, 19.469], [6.771, 7.905, 14.339], [8.668, 3.666, 14.456], [0.534, 3.359, 15.107], [1.567, 7.565, 11.784], [2.369, 8.494, 19.289], [3.394, 10.258, 14.816], [2.535, 4.453, 15.891], [6.395, 4.476, 14.977]]}, "structure_after_r2SCAN": {"cell_angstrom": [10.5, 10.5, 29.0], "elements": "O O O O O Si O Si O O O O Si O Si O Si O Si O O O O Si O Si Si Si O Si O O O Si O Si Si O Si Si O O Si O O Si O Si O O O O O O O Si Si O O O O Si O O O O O O Si O O Si O O O O Hf O Hf Hf Hf Hf O O O O O O O Hf O O O O O O Hf O Hf Hf O O O O O O Hf O O O O Hf O Hf O O O Hf O Hf O O O O Hf O O O O O Hf Hf Hf O O Hf Hf O O Hf O Hf Hf Hf Tl O La La O O O O La O La O La La O Tl O O", "tags": "111010001010100110011111111010010001111111010010001100111010000001000010112111222221212221211121221211112122112121212222221122122212111112112112111111111111111111", "positions_angstrom": [[2.728, 3.07, 11.375], [2.542, 7.808, 9.754], [5.518, 8.1, 12.147], [7.817, 4.798, 7.804], [1.396, 5.104, 10.766], [1.522, 1.25, 6.053], [5.402, 3.393, 7.547], [4.64, 0.647, 6.184], [6.07, 0.197, 12.253], [2.52, 8.545, 5.233], [4.004, 4.621, 9.619], [1.077, 5.396, 6.534], [4.472, 0.353, 9.255], [9.558, 6.74, 7.765], [8.636, 4.002, 6.647], [9.501, 1.339, 9.48], [1.549, 0.359, 12.677], [3.071, 0.876, 5.939], [10.462, 2.067, 8.406], [1.268, 1.506, 13.749], [1.538, 5.519, 17.959], [7.713, 6.788, 9.684], [4.551, 1.64, 10.258], [0.185, 4.081, 10.348], [10.141, 3.05, 11.48], [9.797, 1.472, 11.103], [3.85, 1.911, 11.724], [1.106, 8.886, 5.95], [7.863, 6.837, 12.26], [4.436, 5.568, 5.552], [0.708, 10.421, 5.49], [0.858, 3.12, 9.268], [4.964, 9.688, 5.55], [10.241, 6.297, 6.345], [1.336, 2.779, 5.447], [6.111, 9.353, 11.312], [2.956, 4.592, 10.93], [7.681, 9.078, 10.936], [7.76, 3.695, 13.524], [7.387, 0.754, 13.064], [1.53, 9.365, 13.288], [9.479, 4.959, 9.789], [2.011, 4.146, 6.08], [8.531, 1.058, 11.962], [1.316, 8.785, 7.577], [4.153, 4.334, 8.031], [7.238, 4.217, 12.119], [5.995, 3.208, 6.022], [0.04, 7.7, 5.567], [4.352, 5.691, 7.172], [0.544, 0.492, 11.395], [7.758, 10.128, 14.139], [7.597, 3.036, 5.917], [9.241, 5.176, 5.678], [2.975, 10.288, 9.039], [10.626, 6.689, 15.02], [8.462, 7.651, 10.999], [9.753, 3.099, 7.388], [10.021, 7.713, 10.882], [5.626, 4.54, 5.158], [3.855, 8.33, 7.472], [4.02, 8.399, 5.842], [4.667, 7.1, 5.106], [5.421, 1.825, 5.418], [1.115, 1.322, 7.598], [5.353, 9.668, 9.926], [2.792, 3.655, 7.433], [5.012, 0.698, 7.768], [2.661, 8.774, 8.494], [3.067, 4.83, 5.038], [4.547, 2.476, 13.043], [8.626, 5.834, 8.733], [11.42, 7.436, 16.289], [3.455, 1.599, 15.914], [3.342, 1.856, 23.575], [3.358, 5.026, 19.949], [5.018, 9.417, 19.44], [5.182, 0.108, 17.838], [8.591, 8.254, 23.148], [3.34, 5.667, 22.053], [1.591, 8.255, 23.151], [1.591, 3.003, 23.15], [8.592, 6.78, 21.76], [10.346, 0.148, 19.888], [1.59, 9.505, 21.566], [8.592, 7.799, 17.79], [1.592, 1.532, 21.76], [6.842, 7.109, 23.574], [1.592, 4.255, 21.568], [6.84, 6.689, 17.93], [10.339, 9.548, 23.521], [10.006, 5.433, 15.929], [3.356, 0.24, 19.909], [8.577, 0.194, 17.928], [10.34, 1.856, 23.574], [10.445, 2.655, 16.432], [5.092, 8.253, 23.151], [8.59, 1.531, 21.76], [6.82, 1.522, 18.23], [6.84, 5.667, 22.052], [4.774, 2.629, 18.315], [8.659, 2.639, 18.093], [6.881, 5.478, 19.901], [5.211, 5.398, 17.848], [3.341, 7.107, 23.576], [8.382, 5.183, 17.755], [6.84, 0.418, 22.05], [10.341, 7.107, 23.576], [6.855, 0.134, 19.912], [6.908, 2.513, 16.462], [5.089, 4.253, 21.569], [1.67, 9.393, 19.417], [8.59, 9.504, 21.564], [5.191, 4.224, 19.454], [5.089, 9.503, 21.567], [10.627, 8.169, 19.126], [3.338, 9.548, 23.524], [3.34, 0.418, 22.051], [1.591, 6.782, 21.761], [10.341, 0.419, 22.049], [6.841, 1.858, 23.575], [6.84, 4.299, 23.526], [7.08, 2.189, 13.752], [5.998, 7.385, 16.298], [8.591, 3.003, 23.151], [5.091, 1.531, 21.761], [1.945, 2.607, 18.432], [5.09, 6.78, 21.764], [8.589, 4.254, 21.567], [3.338, 4.298, 23.527], [8.56, 4.06, 19.532], [10.341, 5.668, 22.051], [8.619, 9.301, 19.275], [9.467, 7.683, 14.552], [6.836, 2.926, 19.712], [3.361, 1.27, 17.804], [10.482, 1.614, 18.256], [10.34, 4.297, 23.524], [1.545, 0.118, 17.837], [8.646, 3.685, 16.197], [6.841, 9.549, 23.523], [1.511, 4.256, 19.467], [10.257, 6.553, 17.865], [5.091, 3.003, 23.152], [10.238, 10.097, 15.312], [10.214, 5.503, 19.804], [3.356, 6.512, 16.773], [5.028, 3.234, 15.183], [10.362, 2.976, 19.758], [3.089, 0.5, 12.083], [1.063, 6.094, 13.853], [3.644, 5.61, 11.939], [5.93, 5.825, 11.286], [6.585, 8.173, 19.257], [7.236, 7.885, 14.313], [9.256, 3.494, 14.147], [1.24, 3.606, 14.622], [1.577, 7.514, 11.793], [3.359, 8.338, 18.846], [4.011, 10.118, 14.45], [3.245, 4.713, 15.503], [7.148, 4.596, 14.787]]}, "run_times": ["melt and quench of 2 cells with the learned potential PET-MAD, 64 runs (162 atoms): 4,202 to 8,250 s each on 4 vCPUs (AMD EPYC).", "r²SCAN relaxation, 127 runs (162 atoms): 141 to 1,299 s each on 16 vCPUs (AMD EPYC, Intel Xeon).", "HSE06 single point, 4 runs (162 atoms): 503 to 770 s each on 16 vCPUs (AMD EPYC, Intel Xeon)."]}